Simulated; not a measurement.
{"formula": "YPdAl4", "space_group": "Cmcm", "property": "Bader charges", "method": {"name": "r²SCAN, with Bader's analysis of the density", "program": "our DFT code", "known_error": "In our tests on over 100 crystals, our DFT code's and VASP's mean charges of an element differed by 0.01 e in the median, and by about 0.3 e at most, in perchlorates, where our DFT code's match a calculation with all the electrons."}, "notes": ["Sites are numbered by element in the order of the structure's list, and are given only where an element's atoms differ by 0.05 e or more.", "A Bader charge is not an oxidation state: in a salt it's usually smaller, and in an alloy it also counts how the atoms share the space.", "Our own script averages the atoms' charges, and gives any maximum of the density on a bond between two like atoms of a non-metal or metalloid to those atoms.", "Electrons between the atoms, as in an electride, count as an atom's unless the density has a maximum there."], "structure": {"cell": {"a": 4.164, "b": 15.588, "c": 6.742}, "sites": [["Y", "4c", 0, 0.3824, 0.25], ["Pd", "4c", 0, 0.7266, 0.25], ["Al", "4a", 0, 0, 0], ["Al", "4c", 0, 0.5712, 0.25], ["Al", "8f", 0, 0.1819, 0.053]], "relaxed_in": "r²SCAN", "starting_structure": "a calculated one from the Alexandria database"}, "values": {"mean_charges_e": {"Y": 1.54, "Pd": -3.67, "Al": 0.53}, "charges_of_unlike_sites_e": {"Al1": -0.37, "Al2": 0.27, "Al3": 1.12}, "mean_basin_volumes_Å3": {"Y": 16.2, "Pd": 32.1, "Al": 15.3}}, "ground_state": {"method": "r²SCAN", "program": "our DFT code", "energy_above_hull_meV_per_atom": 42, "magnetic_order": "none"}, "run_times": {"this_property": ["Our DFT code, r²SCAN single point with Bader charges (12 atoms, 384 k-points): 27 s on 4 vCPUs (AMD EPYC)."]}}